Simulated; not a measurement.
{"formula": "NaY3SiS7", "space_group": "P6_3", "property": "dielectric response", "method": {"name": "r²SCAN perturbation theory, at 0 K", "program": "dft", "known_error": "In our tests against measurements, in r²SCAN, electronic permittivities of main-group and closed-shell compounds were typically 4% too high (65 crystals), and static ones under 20 were 4% off (85, mostly measured at room temperature)."}, "notes": ["The indices and the reflectance, at normal incidence, hold well below the gap and above the vibrations, and the polarisability is by Clausius and Mossotti's relation. A single permittivity is a mean over directions, and the single index and the reflectance follow from the mean electronic permittivity. The principal indices are listed lowest first, and the birefringence is their spread.", "Tensors have x along a and y in the plane of a and b, and a Born tensor is that of the atom at its site's listed position, with a row for each direction of the field. An element's sites are numbered in the structure's order.", "The listed frequencies are harmonic, at Γ and transverse, with each degenerate set given once. Stability away from Γ wasn't calculated.", "The static permittivity is for a cell that keeps its shape, so it leaves out any part from a piezoelectric strain.", "The remaining notes are on the crystal's structure and ground state.", "The gap in r²SCAN is typically 20 to 30% too narrow, by our tests."], "caution": "Some of these results are doubtful; see the notes after them.", "values": {"static_permittivity": 15.7, "electronic_permittivity": 6.27, "ionic_permittivity": 9.39, "refractive_index": 2.5, "principal_refractive_indices": [2.494, 2.494, 2.525], "birefringence": 0.031, "reflectance_below_the_gap": 0.184, "electronic_polarisability_Å3_per_formula_unit": 37.4, "static_permittivity_tensor": [[14.2, 0, 0], [0, 14.2, 0], [0, 0, 18.6]], "electronic_permittivity_tensor": [[6.22, 0, 0], [0, 6.22, 0], [0, 0, 6.37]], "born_charges_e": [{"site": "Na", "mean": 0.9, "tensor": [[0.92, -0.01, 0], [0.01, 0.92, 0], [0, 0, 0.87]]}, {"site": "Y", "mean": 3.95, "tensor": [[3.65, 0, -0.26], [0.1, 4.26, -0.48], [-0.18, -0.1, 3.92]]}, {"site": "Si", "mean": 2.93, "tensor": [[2.7, 0.18, 0], [-0.18, 2.7, 0], [0, 0, 3.4]]}, {"site": "S1", "mean": -2.03, "tensor": [[-1.74, -0.08, 0], [0.08, -1.74, 0], [0, 0, -2.62]]}, {"site": "S2", "mean": -2.52, "tensor": [[-3.04, -0.17, -0.09], [-0.28, -1.75, 0.18], [-0.04, 0.18, -2.78]]}, {"site": "S3", "mean": -2.02, "tensor": [[-2.39, 0.03, -0.02], [0.1, -1.98, 0.2], [-0.17, 0.16, -1.7]]}], "infrared_active_frequencies_cm-1": [60, 100, 126, 126, 147, 160, 171, 189, 197, 202, 210, 225, 231, 241, 256, 264, 291, 302, 324, 396, 497, 546], "permittivity_that_each_adds": [0.42, 0.15, 1.52, 0.38, 0.79, 1.13, 1.25, 0.16, 0.85, 0.0, 0.03, 0.47, 0.25, 0.28, 0.98, 0.02, 0.18, 0.15, 0.01, 0.0, 0.25, 0.14], "other_optical_frequencies_cm-1": [99, 101, 108, 108, 128, 157, 160, 184, 185, 201, 208, 211, 213, 233, 247, 257, 271, 280, 304, 307, 323, 395, 516, 551], "highest_polar_longitudinal_frequency_cm-1": 567}, "structure": {"cell": {"a": 9.945, "c": 5.742}, "sites": [["Na", "2a", 0, 0, 0], ["Y", "6c", 0.1315, 0.3623, 0.2849], ["Si", "2b", "1/3", "2/3", 0.8727], ["S", "2b", "1/3", "2/3", 0.5055], ["S", "6c", 0.0971, 0.2612, 0.7472], ["S", "6c", 0.1087, 0.5853, 0.0223]], "relaxed_in": "r²SCAN", "starting_structure": "a measured one from the Crystallography Open Database"}, "ground_state": {"method": "r²SCAN", "program": "dft", "energy_above_hull_meV_per_atom": 60, "magnetic_order": "none"}, "notes_on_the_results": {"notes": ["The k-mesh may be coarse for the vibrations. It wasn't refined further, since a small error in their forces would change the static permittivity by under 4%.", "Of the 9.39 that the ions add to the mean permittivity, 1.52 comes from the vibration at 126 cm⁻¹ (kinetic energy 58% S, 22% Na and 18% Y), 1.25 from that at 171 cm⁻¹ (74% S and 19% Y) and 1.13 from that at 160 cm⁻¹ (48% Y and 43% S). The lowest vibration that adds 0.1 or more is at 60 cm⁻¹ (75% Y and 24% S), and adds 0.42. The polar vibrations' mean frequency, weighted by what each adds and taken over inverse squares, is 146 cm⁻¹.", "The lowest optical vibration's kinetic energy is 75% Y and 24% S, and the highest one's 63% Si and 37% S."]}, "run_times": {"this_property": ["r²SCAN DFPT Γ-point phonons, permittivity and Born charges with their ground state (24 atoms, 45 k-points, further k-points of its own for the field's response): 90 s on 16 vCPUs (AMD EPYC)."]}}